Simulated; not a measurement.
{"formula": "MgCdGa4S8", "space_group": "P-4", "property": "band gap", "method": {"name": "HSE06, without phonons or spin–orbit coupling, but for the values that name the coupling", "program": "dft", "known_error": "In our tests on 150 semiconductors to which it gave 1 to 4 eV, HSE06 missed the measured gap by 0.3 eV on average, and was up to about 1 eV too narrow in ionic ones."}, "values": {"band_gap_eV": 3.55, "gap_type": "direct", "valence_top_at": "Γ", "conduction_bottom_at": "Γ", "least_direct_gap_eV": 3.55, "band_gap_with_spin_orbit_eV": 3.54}, "structure": {"cell": {"a": 5.563, "c": 10.202}, "sites": [["Mg", "1a", 0, 0, 0], ["Cd", "1d", 0.5, 0.5, 0.5], ["Ga", "1b", 0, 0, 0.5], ["Ga", "1c", 0.5, 0.5, 0], ["Ga", "2g", 0, 0.5, 0.2482], ["S", "4h", 0.2288, 0.2326, 0.3635], ["S", "4h", 0.2603, 0.7323, 0.1307]], "relaxed_in": "r²SCAN", "starting_structure": "a calculated one, made by putting other elements into a structure from the Materials Project or the Crystallography Open Database and relaxing it with the learned potential PET-OMat"}, "ground_state": {"method": "r²SCAN", "program": "dft", "energy_above_hull_meV_per_atom": 4, "band_gap_eV": 2.98, "magnetic_order": "none"}, "notes_on_the_results": {"notes": ["The gap with spin–orbit coupling is HSE06's, less the 0.01 eV that the coupling takes from the gap in r²SCAN on this structure."]}, "run_times": {"this_property": ["HSE06 single point (14 atoms, 32 k-points): 13 s on 16 vCPUs (AMD EPYC).", "r²SCAN+SOC single point with band energies (14 atoms, 36 k-points, with a search for the band edges over many further k-points): 43 s on 16 vCPUs (Intel Xeon).", "Together these used 15 vCPU-minutes.", "Of these, the runs added for a study of the band edges with spin–orbit coupling (methods run: r²SCAN+SOC) used 11 vCPU-minutes.", "A calculation may also rest on runs that weren't added for it."]}}